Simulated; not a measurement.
{"formula": "HoYNBr3", "space_group": "C2/m", "property": "effective masses", "method": {"name": "r²SCAN+rVV10 without spin–orbit coupling or phonons, as the bare bands' conductivity masses, averaged over each edge's carriers at 300 K", "program": "Our DFT code and BoltzTraP2 26.3.1"}, "notes": ["A carrier's mass is the harmonic mean over directions.", "The distance to the next band is the least at one k-point, among the states within 0.1 eV of the edge.", "Real 4f levels, which are left out, can lie within the gap, and then take the place of a band edge.", "Values are capped at 50 mₑ. A heavier mass is only rough, and the interpolation's noise can make it far too light.", "Coordinates of k are in the reciprocal axes of the conventional cell.", "The remaining notes are on the crystal's structure and ground state.", "Ho is calculated as trivalent, with its 4f electrons held in the core, so their moment and levels are left out. Its PAW file is pslibrary's, regenerated with an added f projector that was set by agreement with VASP.", "The gap in r²SCAN+rVV10 is usually too narrow, but the 4f levels that are left out, above all Pr's and Tb's, can really lie inside a wide gap, and make the real one narrower still."], "caution": "Some of these results are doubtful; see the notes after them.", "structure": {"cell": {"a": 16.848, "b": 3.838, "c": 10.984, "beta": 121.42}, "sites": [["Ho", "4i", 0.0803, 0, 0.4561], ["Y", "4i", 0.3663, 0, 0.214], ["N", "4i", 0.0734, 0, 0.6532], ["Br", "4i", 0.1626, 0, 0.0151], ["Br", "4i", 0.2764, 0, 0.3841], ["Br", "4i", 0.4509, 0, 0.7584]], "relaxed_in": "r²SCAN+rVV10", "starting_structure": "a calculated one from the Open Quantum Materials Database"}, "values": {"electron_mass_mₑ": 1.4, "electron_masses_by_direction_mₑ": {"along b": 0.79, "at 14° from a": 1.4, "at 14° from the normal to the ab plane": 4.3}, "electron_mass_within_layers_mₑ": 1.3, "electron_density_of_states_mass_mₑ": 1.5, "effective_density_of_conduction_states_at_300_K_per_cm3": 4.5e+19, "conduction_bottom_at": "zone-boundary point k = (1, 0, 0)", "distance_to_the_next_conduction_band_eV": 1.35, "hole_mass_mₑ": 3.1, "hole_masses_by_direction_mₑ": {"along b": 1.0, "at 21° from the normal to the ab plane": "over 50", "at 2° from [10−1]": "over 50"}, "hole_mass_within_layers_mₑ": 2.0, "hole_density_of_states_mass_mₑ": 8.0, "effective_density_of_valence_states_at_300_K_per_cm3": 5.6e+20, "valence_top_at": "zone-boundary point k = (0.5, 0.5, 0)", "distance_to_the_next_valence_band_eV": 0.31}, "ground_state": {"method": "r²SCAN+rVV10", "program": "our DFT code", "energy_above_hull_meV_per_atom": 3, "magnetic_order_without_4f_moments": "none"}, "notes_on_the_results": {"notes": ["Holes, whose edge lies at the zone-boundary point k = (0.5, 0.5, 0): 1.02 mₑ along b, 300 at 21° from the normal to the ab plane and 1600 at 2° from [10−1], with a harmonic mean of 3.06. Within the layers the mass runs from 1.02 mₑ along b to 300 at 16° from the normal to the ab plane, with a harmonic mean of 2.04, or 2.01 with the heavier counted as 50. Their density-of-states mass, with all bands and valleys, is 7.96 mₑ. At the edge's own wavevector, the next band lies 0.55 eV lower. Among the states within 0.1 eV of the edge, that vertical distance falls to about 0.31 eV."], "on_the_method": {"known_error": "We have no test on bands as narrow as its holes', whose masses depend strongly on the functional, and whose real carriers often hop as small polarons."}}, "run_times": {"this_property": ["Our DFT code, r²SCAN+rVV10 single point with band energies, 5 runs (12 atoms, 36 k-points): from 7 s (bands at 269 k-points) to 15 s (bands at 320 k-points) on 16 vCPUs, summing to 53 s.", "Our DFT code, r²SCAN+rVV10 single point with band energies (12 atoms, 36 k-points, bands at 1 k-point): 19 s on 4 vCPUs (Intel Xeon).", "BoltzTraP2, band interpolation and Boltzmann transport (12 atoms, 3 bands, 582 irreducible k-points): 4 s on 4 vCPUs (AMD EPYC).", "Together these used 16 vCPU-minutes."]}}